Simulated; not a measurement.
{"formula": "Zr2N2S", "space_group": "P-3m1", "property": "effective masses", "method": {"name": "r²SCAN without spin–orbit coupling or phonons, as the bare bands' conductivity masses, averaged over each edge's carriers at 300 K", "program": "The DFT code and BoltzTraP2 26.3.1", "known_error": "In our tests against HSE06 with spin–orbit coupling, r²SCAN's mean masses were 8% off for the electrons of 12 semiconductors and 13% off for the holes of nine, which were mostly too light."}, "notes": ["A carrier's mass is the harmonic mean over directions.", "The distance to the next band is the least at one k-point, among the states within 0.1 eV of the edge.", "The remaining notes are on the crystal's structure and ground state.", "A real form can lie above another if it is made at high pressure or temperature. DFT can also misrank two forms, as r²SCAN puts rutile above anatase, and hcp Co above bcc."], "values": {"electron_mass_mₑ": 0.44, "electron_masses_by_direction_mₑ": {"in the ab plane": 0.35, "along c": 0.84}, "electron_density_of_states_mass_mₑ": 0.74, "effective_density_of_conduction_states_at_300_K_per_cm3": 1.6e+19, "conduction_bottom_at": "K", "distance_to_the_next_conduction_band_eV": 1.83, "hole_mass_mₑ": 0.51, "hole_masses_by_direction_mₑ": {"in the ab plane": 0.57, "along c": 0.41}, "hole_density_of_states_mass_mₑ": 0.48, "effective_density_of_valence_states_at_300_K_per_cm3": 8.5e+18, "valence_top_at": "Γ", "distance_to_the_next_valence_band_eV": 0.91}, "structure": {"cell": {"a": 3.618, "c": 6.439}, "sites": [["Zr", "2d", "1/3", "2/3", 0.296], ["N", "2d", "1/3", "2/3", 0.6342], ["S", "1a", 0, 0, 0]], "relaxed_in": "r²SCAN", "starting_structure": "a measured one from the Crystallography Open Database"}, "ground_state": {"method": "r²SCAN", "program": "dft", "energy_above_hull_meV_per_atom": 11, "magnetic_order": "none"}, "notes_on_the_results": {"notes": ["The remaining notes are on the crystal's structure and ground state.", "The crystal lies 11 meV per atom above another structure of this formula, a measured one (COD 4124514) in space group P6_3/mmc.", "At its size, the gap in r²SCAN is typically 20 to 40% too narrow, by our tests, and can be under half the real one."]}, "run_times": {"this_property": ["r²SCAN single point with band energies, 5 runs (5 atoms, 196 k-points): from 7 s (bands at 101 k-points) to 9 s (bands at 211 k-points) on 4 vCPUs (AMD EPYC), summing to 37 s.", "BoltzTraP2, band interpolation and Boltzmann transport (5 atoms, 2 bands, 414 irreducible k-points): 9 s on 4 vCPUs (AMD EPYC).", "Together these used 3.1 vCPU-minutes."]}}